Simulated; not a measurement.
{"formula": "Y2CuAu3Al4", "space_group": "P-4m2", "property": "plasma frequency and Fermi velocity", "method": {"name": "r²SCAN", "program": "The DFT code and BoltzTraP2 26.3.1", "known_error": "In our tests on 28 metals, its plasma frequencies missed the measured ones by 13% in the median and were mostly too high, most of all in the magnets Fe and FeSn, at 1.7 and 2.6 times the measured."}, "notes": ["BoltzTraP2 interpolated the bands from 702 irreducible k-points. The sums over the Fermi surface are at 300 K, without spin–orbit coupling. The plasma frequency is Drude's, unscreened. All electrons are taken to have one mean free path λ, which isn't calculated. Correlations that make electrons heavier are left out."], "structure": {"cell": {"a": 4.247, "c": 10.487}, "sites": [["Y", "2g", 0, 0.5, 0.2436], ["Cu", "1a", 0, 0, 0], ["Au", "1b", 0.5, 0.5, 0], ["Au", "2g", 0, 0.5, 0.6375], ["Al", "1c", 0.5, 0.5, 0.5], ["Al", "1d", 0, 0, 0.5], ["Al", "2g", 0, 0.5, 0.8735]], "relaxed_in": "r²SCAN", "starting_structure": "a calculated one from the Alexandria database"}, "values": {"plasma_frequency_eV": 5.36, "rms_fermi_velocity_1e5_m_per_s": 6.97, "resistivity_times_mean_free_path_1e-16_ohm_m2": 12.4, "lowest_plasma_frequency_eV": 4.37, "highest_plasma_frequency_eV": 5.8, "resistivity_times_mean_free_path_along_best_axis_1e-16_ohm_m2": 10.6, "resistivity_times_mean_free_path_along_worst_axis_1e-16_ohm_m2": 18.8}, "ground_state": {"method": "r²SCAN", "program": "dft", "energy_above_hull_meV_per_atom": 10, "magnetic_order": "none"}, "notes_on_the_results": {"notes": ["The plasma frequency is 5.80 eV in the ab plane and 4.37 along c, with a root mean square of 5.36. On their own k-mesh, these sums have 0.43 states per eV and atom at the Fermi level.", "The resistivity times λ is 10.6 × 10⁻¹⁶ Ω m² in the ab plane and 18.8 along c, with a harmonic mean of 12.4."]}, "run_times": {"this_property": ["r²SCAN single point with band energies (10 atoms, 256 k-points, bands at 50 k-points): 20 s on 4 vCPUs (AMD EPYC).", "r²SCAN single point with band energies, 6 runs (10 atoms, 256 k-points): from 13 s (bands at 276 k-points) to 19 s (bands at 320 k-points) on 16 vCPUs (AMD EPYC), summing to 1.7 min.", "BoltzTraP2, band interpolation and Boltzmann transport, 4 runs (10 atoms): from 7 s (6 bands, 50 irreducible k-points) to 13 s (7 bands, 702 irreducible k-points) on 4 vCPUs (AMD EPYC), summing to 39 s.", "Together these used 31 vCPU-minutes."]}}